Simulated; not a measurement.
{"defect": "a vacancy of O", "place": "3.2 Å into the amorphous HfO₂ from interface 2, amorphous La₂O₃ over amorphous HfO₂", "stack": "amorphous La₂O₃ on amorphous HfO₂", "series": ["the O vacancy in a stack of amorphous La₂O₃ on amorphous HfO₂, by its depth at interface 2, amorphous La₂O₃ over amorphous HfO₂"], "model": "The clean cell has 210 atoms and is 11.0 × 11.0 Å in the plane. It repeats 13 Å of amorphous La₂O₃ and 12 Å of amorphous HfO₂, with no vacuum. The periodic stack has 13 Å of amorphous La₂O₃ and 12 Å of amorphous HfO₂, with two abrupt interfaces and no hydrogen. Both glasses were melted and quenched together, with walls to keep their cations from mixing, on the learned potential NEP89, and then annealed on the learned potential PET-MAD, while a restraint kept the layers from polarising along the normal. This one was chosen from 8 that r²SCAN relaxed, by their energies, gaps, built-in fields and odd coordinations. r²SCAN aged it by keeping whichever of 280 local disturbances lowered it, and relaxed its atoms and its period at a fixed area. It is one model of many possible local structures.", "method": "Plane-wave PAW DFT in our DFT code, with waves that fade out about a cutoff of 510 eV and end at 561, the one k-point (¼, ¼, ¼) and 0.01 eV of Gaussian smearing. The meta-GGA r²SCAN and the screened hybrid HSE06 each relaxed all the atoms, at a fixed lattice. The learned potential PET-MAD, which knows no charge, relaxed 34 starts near this site and proposed 2 forms. Rough neutral single points, and then the relaxed states' orbitals, suggested which charges could be stable with the Fermi level between about -0.7 and 5.0 eV on HSE06's scale below. No charge past ±4 was tried, nor past ±2 in a cell that differs from the clean one only by an O atom or an added H. r²SCAN relaxed the likeliest forms, and some that were built by rule, with the charge +2, +1, 0, −1 or −2. In each charge that it held, it also relaxed any new form among the lowest two that another learned potential found from those forms and 32 or more distortions. That search had two rounds, whose starts and forms are counted together, repeats included. The second had more and other distortions, and handed up to twice as many forms to r²SCAN. HSE06 relaxed the lowest of them and further starts, with the charge +2, +1, 0, −1 or −2. Each charge's lowest state was then solved again, in every functional, with a free spin and a search for lower electronic states. A charge counts only if it stays at the defect. Its periodic images are removed by this study's own solution of Komsa and Pasquarello's model, with a Gaussian charge and a fitted dipole between layers of calculated permittivity, lined up at the far atoms. As a check, HSE06 relaxed each state again in a cell of twice the area, without that search. A layer's band edges are calculated apart, in the same functional on a k-mesh, and lined up by the potential at its inner atoms. They are the bulk material's, and lack a thin layer's confinement, though a monolayer's are those of the lone sheet. A crystal's have r²SCAN's shift from spin–orbit coupling, which nothing else has, and a glass's lie in the tails of its bands. No energy has vibrations or temperature.", "known_errors": "Against 10 measured levels of dangling bonds at Si and SiC under SiO₂, HSE06 was 0.58 eV off on average (28% of the gap). That failed our check, as it did no better between like cases than predicting no change. On Si its +1/0 levels were on average 0.31 eV too low (28%), and its 0/−1 levels 0.13 eV too high (12%). On SiC those of a C adatom over a second-layer C, which may not be the measured centre, were 2.01 eV too high (62%). Against 46 measured levels of main-group defects in bulk crystals, placed in the middle of such stacks' channels, HSE06 gave a value for 43, and was 0.13 eV off on average (7% of the gap). That missed our marks, but beat predicting no change between like cases. Against 24 measured levels of transition metals placed likewise, HSE06 was 0.18 eV off on average (13% of the gap). That passed our check. Against 9 measured levels in insulators, which are less surely assigned, HSE06 gave a value for 7, and was 0.54 eV off on average (8% of the insulator's calculated gap), mostly too low. That missed our marks, but beat predicting no change between like cases. Against 36 measured valence offsets at insulators, HSE06 was 0.73 eV off on average (36% of their size), mostly too low. That missed our marks, but beat predicting no change between like cases. HSE06's isotropic hyperfine couplings were a median of 22% from 9 measured ones. That missed our marks, but beat predicting no change between like cases. A 4×4 k-mesh moved r²SCAN's formation energies of seven defects by up to 0.03 eV (about 1%) in a stack on Si that is 12 Å wide, and a Si vacancy's by 0.18 eV (about 5%) in one of 11 Å. The search for forms had one round unless the method says two, and it can miss a lower one, above all in a glass. After one round, a harder search put some charge over 0.1 eV lower in r²SCAN in 18 of 70 random defects, by 0.55 eV on average (19% of those formation energies) and up to 1.3. After two, a third round did so in 8 of 50 others, by 0.47 eV on average (23% of those formation energies) and up to 1.0. A state with fewer than two unpaired electrons had our DFT code's light search for lower electronic states, and its standard one lowered none of 180 such states. In 139 defects, VASP's r²SCAN levels on the same structures differed by 0.02 eV on average (0.8% of the first layer's HSE06 gap).", "notes": ["In charge +2, −1 and −2 the atoms ended in different forms in HSE06 and r²SCAN, so part of their difference is one of structure.", "A cell of twice the area moves HSE06's energy of charge +2 by +0.23 eV, so the values aren't converged to better than that.", "No vacancy was annealed. An ionic glass can close up around an ionised one, so charge +2 may reach lower forms, which would raise its levels. In two bulk cells of amorphous IGZO, anneals gained 0.5 to 0.9 eV, though much of that may have been the glass's own ageing.", "A level within about 1 eV of an edge of amorphous HfO₂ may be that of a carrier which the glass traps by itself, beside the defect."], "conventions": "Edges, levels and orbitals count from each functional's own valence edge of amorphous La₂O₃, where that layer comes nearest to the defect. A formation energy has the Fermi level there, and exchanges atoms with O₂ molecules. Atoms keep their numbers in the clean stack. The near atoms' places count from the defect's centre, with z across the layers. Each is at its periodic image nearest that, so a bond may cross the cell's edge. An IAO charge is an atom's charge in our DFT code's intrinsic atomic orbitals. A distortion includes any shift of whole layers against each other, which so small a cell can exaggerate.", "the_site_in_the_clean_stack_in_HSE06": {"atoms": [{"atom": "O201", "bonds_angstrom": ["Hf 2.039", "Hf 2.126", "Hf 2.164"], "bond_angles_degrees": [105.9, 106.2, 108.3], "iao_charge": -0.78}], "distances_between_its_neighbours_angstrom": [3.36, 3.38, 3.43]}, "band_edges_eV": {"HSE06": {"amorphous La₂O₃": {"valence": 0.0, "conduction": 4.72}, "amorphous HfO₂": {"valence": -0.75, "conduction": 4.81}}, "HISS": {"amorphous La₂O₃": {"valence": 0.0, "conduction": 5.35}, "amorphous HfO₂": {"valence": -0.9, "conduction": 5.46}}, "TASK": {"amorphous La₂O₃": {"valence": 0.0, "conduction": 4.85}, "amorphous HfO₂": {"valence": -0.74, "conduction": 4.58}}, "r²SCAN": {"amorphous La₂O₃": {"valence": 0.0, "conduction": 3.73}, "amorphous HfO₂": {"valence": -0.66, "conduction": 3.79}}}, "lowest held charges as the Fermi level rises through the gap of amorphous La₂O₃": {"HSE06": ["+2", "0", "−1", "−2"], "HISS": ["+2", "0", "−1", "−2"], "TASK": ["+2", "+1", "0", "−1", "−2"], "r²SCAN": ["+2", "+1", "0", "−1", "−2"]}, "charge_transition_levels": [{"charges": "+2/+1", "eV": {"HSE06": 3.47, "HISS": 4.01, "TASK": 3.02, "r²SCAN": 2.67}, "against amorphous La₂O₃": {"in the gap": ["HSE06", "HISS", "TASK", "r²SCAN"]}, "in_HSE06": {"both_charges_can_be_the_lowest": false, "mass_weighted_distortion_angstrom_root_u": 11.2, "note": "The two charges differ in their bonds, so the distortion and any relaxation energy include that rebonding, which may have a barrier.", "from the edges of amorphous La₂O₃, eV": {"over_valence": 3.47, "under_conduction": 1.25}, "from the edges of amorphous HfO₂, eV": {"over_valence": 4.22, "under_conduction": 1.33}, "at the fixed atoms of charge +1": {"vertical_level_eV": 1.91, "relaxation_energy_eV": 1.57}, "eV in a cell of twice the area": 3.31}}, {"charges": "+2/0", "eV": {"HSE06": 3.46, "HISS": 3.99, "TASK": 3.14, "r²SCAN": 2.74}, "against amorphous La₂O₃": {"in the gap": ["HSE06", "HISS", "TASK", "r²SCAN"]}, "in_HSE06": {"both_charges_can_be_the_lowest": true, "mass_weighted_distortion_angstrom_root_u": 19.3, "note": "The two charges differ in their bonds, so the distortion and any relaxation energy include that rebonding, which may have a barrier.", "from the edges of amorphous La₂O₃, eV": {"over_valence": 3.46, "under_conduction": 1.26}, "from the edges of amorphous HfO₂, eV": {"over_valence": 4.21, "under_conduction": 1.35}, "eV in a cell of twice the area": 3.35}}, {"charges": "+1/0", "eV": {"HSE06": 3.45, "HISS": 3.97, "TASK": 3.26, "r²SCAN": 2.82}, "against amorphous La₂O₃": {"in the gap": ["HSE06", "HISS", "TASK", "r²SCAN"]}, "in_HSE06": {"both_charges_can_be_the_lowest": false, "mass_weighted_distortion_angstrom_root_u": 14.6, "note": "The two charges differ in their bonds, so the distortion and any relaxation energy include that rebonding, which may have a barrier.", "note_on_the_distortion": "Its largest move is O194's, about 6 Å from the defect, and may be a rearrangement of the stack's own. The atoms within 5 Å of the defect give 5.5 Å√u.", "from the edges of amorphous La₂O₃, eV": {"over_valence": 3.45, "under_conduction": 1.27}, "from the edges of amorphous HfO₂, eV": {"over_valence": 4.2, "under_conduction": 1.36}, "at the fixed atoms of charge +1": {"vertical_level_eV": 4.44, "relaxation_energy_eV": 0.99}, "at the fixed atoms of charge 0": {"vertical_level_eV": 2.37, "relaxation_energy_eV": 1.08}, "eV in a cell of twice the area": 3.39}}, {"charges": "0/−1", "eV": {"HSE06": 4.04, "HISS": 4.58, "TASK": 4.05, "r²SCAN": 3.35}, "against amorphous La₂O₃": {"in the gap": ["HSE06", "HISS", "TASK", "r²SCAN"]}, "in_HSE06": {"both_charges_can_be_the_lowest": true, "mass_weighted_distortion_angstrom_root_u": 11.9, "note": "The two charges differ in their bonds, so the distortion and any relaxation energy include that rebonding, which may have a barrier.", "note_on_the_distortion": "Its largest move is O47's, about 9 Å from the defect, and may be a rearrangement of the stack's own. The atoms within 5 Å of the defect give 4.4 Å√u.", "from the edges of amorphous La₂O₃, eV": {"over_valence": 4.04, "under_conduction": 0.68}, "from the edges of amorphous HfO₂, eV": {"over_valence": 4.79}, "at the fixed atoms of charge 0": {"vertical_level_eV": 4.86, "relaxation_energy_eV": 0.82}, "at the fixed atoms of charge −1": {"vertical_level_eV": 3.25, "relaxation_energy_eV": 0.79}, "eV in a cell of twice the area": 4.06}}, {"charges": "−1/−2", "eV": {"HSE06": 4.2, "HISS": 4.91, "TASK": 4.08, "r²SCAN": 3.62}, "against amorphous La₂O₃": {"in the gap": ["HSE06", "HISS", "TASK", "r²SCAN"]}, "in_HSE06": {"both_charges_can_be_the_lowest": true, "mass_weighted_distortion_angstrom_root_u": 8.7, "note": "The two charges differ in their bonds, so the distortion and any relaxation energy include that rebonding, which may have a barrier.", "from the edges of amorphous La₂O₃, eV": {"over_valence": 4.2, "under_conduction": 0.52}, "from the edges of amorphous HfO₂, eV": {"over_valence": 4.95, "under_conduction": 0.61}, "at the fixed atoms of charge −1": {"vertical_level_eV": 4.96}, "at the fixed atoms of charge −2": {"vertical_level_eV": 3.28, "relaxation_energy_eV": 0.92}, "eV in a cell of twice the area": 4.2}}], "U = E(q+1) + E(q−1) − 2E(q), in eV, by q": {"+1": {"HSE06": -0.02, "HISS": -0.04, "TASK": 0.24, "r²SCAN": 0.15}, "0": {"HSE06": 0.59, "HISS": 0.62, "TASK": 0.78, "r²SCAN": 0.54}, "−1": {"HSE06": 0.16, "HISS": 0.33, "TASK": 0.03, "r²SCAN": 0.26}}, "charge_states": [{"charge": "+2", "formation_energy_eV": {"HSE06": -0.74, "HISS": -1.38, "r²SCAN": 0.96}, "in_HSE06": {"net_spin_moment_mu_B": 0, "atoms": [{"atom": "Hf100", "bonds_angstrom": {"O143": 2.006, "O133": 2.009, "O132": 2.027, "O199": 2.1, "O148": 2.122, "O84": 2.17}, "iao_charge": 1.5, "iao_charge_in_the_clean_stack": 1.51}, {"atom": "Hf122", "bonds_angstrom": {"O161": 1.956, "O209": 2.043, "O63": 2.074, "O53": 2.095, "O153": 2.146, "O84": 2.357}, "iao_charge": 1.5, "iao_charge_in_the_clean_stack": 1.52}, {"atom": "Hf99", "bonds_angstrom": {"O176": 2.014, "O203": 2.065, "O63": 2.096, "O133": 2.121, "O172": 2.137, "O183": 2.143}, "iao_charge": 1.55, "iao_charge_in_the_clean_stack": 1.59}, {"atom": "La12", "bonds_angstrom": {"O155": 2.224, "O46": 2.227, "O90": 2.328, "O154": 2.551, "O45": 2.767}, "iao_charge": 1.11, "iao_charge_in_the_clean_stack": 1.1}, {"atom": "O48", "bonds_angstrom": {"Hf91": 2.069, "Hf112": 2.102, "La9": 2.568}, "bond_angles_degrees": [104.4, 106.4, 127.6], "iao_charge": -0.8, "iao_charge_in_the_clean_stack": -0.79}, {"atom": "La13", "bonds_angstrom": {"O204": 2.281, "O37": 2.318, "O69": 2.45, "O76": 2.528, "O44": 2.595, "O38": 2.612}, "iao_charge": 1.07, "iao_charge_in_the_clean_stack": 1.11}, {"atom": "O41", "bonds_angstrom": {"La25": 2.368, "La31": 2.535, "La6": 2.579, "La27": 2.58}, "bond_angles_degrees": [86.8, 98.9, 99.9, 107.3, 111.2, 148.5], "iao_charge": -0.77, "iao_charge_in_the_clean_stack": -0.76}, {"atom": "La19", "bonds_angstrom": {"O202": 2.277, "O155": 2.285, "O182": 2.361, "O78": 2.435, "O161": 2.453, "O180": 2.675}, "iao_charge": 1.06, "iao_charge_in_the_clean_stack": 1.05}], "distances_across_the_defect_angstrom": {"Hf100–Hf122": 3.61, "Hf100–Hf99": 3.7, "Hf122–Hf99": 3.88}, "new_bonds_angstrom": {"La26–O64": 2.65, "La27–O41": 2.58, "La27–O50": 2.83, "La35–O80": 2.85, "O72–Hf112": 2.57, "Hf108–O194": 2.38, "Hf128–O206": 2.42}, "broken_bonds_angstrom": {"La12–O48": 3.29, "La13–O41": 3.85, "La19–O63": 3.2, "La28–O64": 3.85, "Hf91–O143": 3.23, "Hf92–O194": 3.62, "Hf108–O208": 3.05}, "largest_move_of_a_host_atom_angstrom": {"within 5 Å": 0.93, "beyond": 0.87}, "included_correction_for_periodic_images_eV": 0.14, "near_atoms_angstrom": {"O143": [-1.69, -0.47, -0.06], "O63": [1.94, 0.63, 0.57], "Hf100": [-1.52, 1.34, -0.92], "O133": [0.32, 1.51, -1.71], "Hf122": [0.53, 0.98, 2.04], "Hf99": [1.94, 0.17, -1.48], "O209": [-0.59, -0.67, 2.5], "O84": [-0.61, 2.52, 0.66], "O203": [1.86, -1.8, -0.88], "O139": [-0.82, -2.78, -0.19], "Hf112": [-1.69, -1.95, 1.44], "Hf101": [-2.07, -1.81, -1.72], "O148": [-2.16, 0.09, -2.5], "O171": [-0.34, -2.34, -2.63], "O199": [-3.04, 1.86, 0.43], "O202": [2.26, -1.79, 2.31], "O183": [1.23, 0.14, -3.5], "O153": [1.66, 2.79, 1.84], "O53": [-0.92, 2.0, 3.16], "O176": [3.4, 1.56, -1.32], "O161": [1.55, 0.65, 3.68], "O48": [-3.31, -0.86, 2.22], "O132": [-2.3, 2.98, -1.82], "O172": [3.5, -0.63, -2.69], "Hf91": [-4.45, 0.56, 1.25], "La19": [3.75, -0.24, 3.06], "La9": [-2.37, 0.27, 4.32], "O154": [-2.63, -3.82, 2.04], "O182": [4.74, 1.47, 1.78], "O180": [5.28, -1.12, 1.05], "O78": [4.55, 1.25, 4.81], "O155": [5.07, -1.81, 4.08], "O45": [-5.13, -4.47, 0.73], "La12": [-4.81, -3.58, 3.33], "La27": [5.29, 3.15, 3.8], "O46": [-3.89, -4.14, 5.28], "La6": [-2.71, 4.3, 6.09], "O90": [4.75, -5.23, 4.11], "La31": [3.8, 2.45, 6.91], "O41": [-5.26, 3.93, 6.22], "O76": [-2.59, 3.28, 8.3], "La25": [5.06, -4.83, 6.54], "O44": [-2.82, -4.57, 8.15], "La13": [-4.01, 4.78, 9.76], "O204": [4.97, -5.16, 9.79], "O37": [-2.3, 4.14, 11.19], "O38": [-3.64, -3.93, 10.97], "O69": [-4.97, 2.85, 10.94]}}, "change of HSE06's formation energy in a cell of twice the area, eV": 0.23}, {"charge": "+1", "formation_energy_eV": {"HSE06": 2.73, "HISS": 2.63, "r²SCAN": 3.63}, "in_HSE06": {"net_spin_moment_mu_B": 1, "atoms": [{"atom": "Hf100", "bonds_angstrom": {"O133": 2.064, "O199": 2.067, "O132": 2.075, "O148": 2.095, "O143": 2.179, "O84": 2.231}, "iao_charge": 1.36, "iao_charge_in_the_clean_stack": 1.51}, {"atom": "Hf122", "bonds_angstrom": {"O161": 2.007, "O209": 2.055, "O63": 2.098, "O53": 2.149, "O153": 2.15, "O84": 2.274}, "iao_charge": 1.39, "iao_charge_in_the_clean_stack": 1.52}, {"atom": "Hf99", "bonds_angstrom": {"O176": 2.044, "O203": 2.098, "O133": 2.115, "O63": 2.138, "O183": 2.165, "O172": 2.18}, "iao_charge": 1.48, "iao_charge_in_the_clean_stack": 1.59}, {"atom": "La28", "bonds_angstrom": {"O49": 2.366, "O71": 2.426, "O166": 2.46, "O69": 2.497, "O87": 2.56, "O43": 2.633}, "iao_charge": 1.19, "iao_charge_in_the_clean_stack": 1.21}, {"atom": "O64", "bonds_angstrom": {"La21": 2.219, "La17": 2.359, "La35": 2.469, "La26": 2.67}, "bond_angles_degrees": [93.2, 95.0, 97.5, 97.7, 117.9, 144.2], "iao_charge": -0.67, "iao_charge_in_the_clean_stack": -0.69}, {"atom": "Hf92", "bonds_angstrom": {"O62": 1.922, "O200": 1.961, "O135": 2.099, "O42": 2.181, "O179": 2.232, "O134": 2.441}, "iao_charge": 1.48, "iao_charge_in_the_clean_stack": 1.51}, {"atom": "O194", "bonds_angstrom": {"Hf114": 2.053, "Hf106": 2.127, "Hf108": 2.406, "La35": 2.444}, "bond_angles_degrees": [96.8, 98.7, 101.5, 102.3, 112.1, 137.5], "iao_charge": -0.75, "iao_charge_in_the_clean_stack": -0.76}, {"atom": "Hf108", "bonds_angstrom": {"O206": 1.972, "O55": 2.054, "O163": 2.079, "O169": 2.117, "O149": 2.14, "O194": 2.406}, "iao_charge": 1.55, "iao_charge_in_the_clean_stack": 1.51}], "distances_across_the_defect_angstrom": {"Hf100–Hf122": 3.46, "Hf100–Hf99": 3.53, "Hf122–Hf99": 3.68}, "new_bonds_angstrom": {"La26–O64": 2.67, "La35–O80": 2.86, "Hf108–O194": 2.41, "Hf128–O206": 2.42}, "broken_bonds_angstrom": {"La28–O64": 3.84, "Hf92–O194": 3.61, "Hf108–O208": 2.96}, "largest_move_of_a_host_atom_angstrom": {"within 5 Å": 0.24, "beyond": 0.83}, "hirshfeld_spins": {"Hf100": 0.31, "Hf122": 0.19, "Hf99": 0.16}, "hyperfine_couplings_MHz": [{"atom": "Hf100", "isotope": "Hf-177", "isotropic": 154.0, "principal_values": [137.9, 143.3, 180.9]}, {"atom": "Hf122", "isotope": "Hf-177", "isotropic": 47.0, "principal_values": [39.0, 39.8, 62.1]}, {"atom": "O133", "isotope": "O-17", "isotropic": -13.4, "principal_values": [-23.9, -8.3, -8.0]}, {"atom": "O63", "isotope": "O-17", "isotropic": -13.4, "principal_values": [-21.4, -9.5, -9.3]}], "localised_orbitals": [{"eV": 2.31, "spin": "up", "filling": 1.0, "share_on_the_near_atoms": 0.89, "largest_shares": {"Hf100": 0.26, "Hf122": 0.14, "Hf99": 0.11, "O133": 0.08}}, {"eV": 4.24, "spin": "down", "filling": 0.0, "share_on_the_near_atoms": 0.79, "largest_shares": {"Hf100": 0.2, "Hf99": 0.13, "Hf122": 0.12, "O133": 0.06}}, {"eV": 4.5, "spin": "up", "filling": 0.0, "share_on_the_near_atoms": 0.68, "largest_shares": {"Hf100": 0.24, "Hf101": 0.07, "Hf122": 0.07, "Hf99": 0.05}}], "included_correction_for_periodic_images_eV": 0.04, "near_atoms_angstrom": {"Hf100": [-1.48, 1.21, -0.86], "Hf122": [0.55, 0.96, 1.94], "Hf99": [1.86, 0.19, -1.41], "O63": [2.18, 0.59, 0.66], "O133": [0.35, 1.64, -1.73], "O143": [-2.43, -0.54, 0.03], "O209": [-0.61, -0.66, 2.44], "O84": [-0.55, 2.52, 0.7], "O203": [1.84, -1.83, -0.86], "O139": [-0.85, -2.65, -0.22], "Hf112": [-1.72, -1.98, 1.48], "O148": [-2.07, 0.03, -2.48], "Hf101": [-2.17, -1.87, -1.7], "O199": [-2.96, 1.89, 0.41], "O171": [-0.41, -2.37, -2.64], "O183": [1.18, 0.14, -3.47], "O153": [1.72, 2.77, 1.84], "O53": [-0.86, 1.99, 3.19], "O176": [3.35, 1.58, -1.34], "O161": [1.58, 0.56, 3.61], "O132": [-2.2, 2.91, -1.8], "O172": [3.45, -0.61, -2.67], "Hf106": [2.65, -0.2, -4.92], "O55": [4.07, 1.29, -4.46], "O179": [0.97, -0.92, -6.09], "O163": [-3.98, 1.64, -4.85], "O134": [0.93, -3.69, -6.26], "O194": [3.45, 0.37, -6.81], "O135": [-0.8, -0.96, -8.05], "Hf108": [5.32, 1.67, -6.04], "Hf92": [1.02, -2.01, -8.03], "O169": [3.88, 2.94, -6.94], "O42": [3.03, -2.69, -7.54], "O149": [-4.4, 3.21, -6.8], "O206": [-4.96, 0.27, -7.23], "Hf114": [4.54, -1.14, -7.67], "La35": [2.71, 1.62, -8.77], "O62": [1.7, -0.66, -9.21], "O200": [0.81, -3.38, -9.42], "La26": [-0.52, 0.14, -10.32], "O87": [5.22, 2.96, -9.25], "O64": [1.78, 1.3, -11.04], "La17": [2.93, -0.72, -11.38], "O166": [-3.86, 2.36, -11.33], "O69": [-5.02, 2.88, 10.88], "La21": [0.9, 3.07, -12.06], "O43": [4.59, 0.79, -12.28], "O71": [2.83, 4.15, 12.18], "La28": [4.93, 3.35, -11.76], "O49": [-4.97, 5.45, -11.69]}}, "change of HSE06's formation energy in a cell of twice the area, eV": 0.06}, {"charge": "0", "formation_energy_eV": {"HSE06": 6.19, "HISS": 6.59, "r²SCAN": 6.45}, "in_HSE06": {"net_spin_moment_mu_B": 0, "atoms": [{"atom": "Hf100", "bonds_angstrom": {"O133": 2.073, "O199": 2.076, "O148": 2.114, "O132": 2.141, "O143": 2.199, "O84": 2.248}, "iao_charge": 1.25, "iao_charge_in_the_clean_stack": 1.51}, {"atom": "Hf122", "bonds_angstrom": {"O161": 2.087, "O209": 2.092, "O63": 2.115, "O153": 2.16, "O53": 2.171, "O84": 2.267}, "iao_charge": 1.28, "iao_charge_in_the_clean_stack": 1.52}, {"atom": "Hf99", "bonds_angstrom": {"O176": 2.086, "O133": 2.108, "O203": 2.134, "O63": 2.144, "O183": 2.206, "O172": 2.236}, "iao_charge": 1.39, "iao_charge_in_the_clean_stack": 1.59}], "distances_across_the_defect_angstrom": {"Hf100–Hf122": 3.33, "Hf100–Hf99": 3.37, "Hf122–Hf99": 3.47}, "largest_move_of_a_host_atom_angstrom": {"within 5 Å": 0.13, "beyond": 0.05}, "localised_orbitals": [{"eV": 2.68, "spin": "both", "filling": 1.0, "share_on_the_near_atoms": 0.89, "largest_shares": {"Hf100": 0.24, "Hf122": 0.18, "Hf99": 0.15, "O133": 0.05}}, {"eV": 4.65, "spin": "both", "filling": 0.0, "share_on_the_near_atoms": 0.69, "largest_shares": {"Hf100": 0.24, "Hf101": 0.07, "Hf122": 0.07, "Hf99": 0.07}}], "included_correction_for_periodic_images_eV": 0.0, "near_atoms_angstrom": {"Hf100": [-1.47, 1.13, -0.82], "Hf122": [0.5, 0.93, 1.86], "Hf99": [1.72, 0.17, -1.3], "O133": [0.31, 1.68, -1.73], "O63": [2.26, 0.53, 0.74], "O143": [-2.55, -0.6, 0.0], "O84": [-0.59, 2.54, 0.7], "O203": [1.75, -1.91, -0.84], "O209": [-0.63, -0.67, 2.57], "O139": [-0.96, -2.72, -0.23], "Hf112": [-1.69, -1.92, 1.47], "O148": [-2.08, 0.0, -2.49], "Hf101": [-2.23, -1.9, -1.7], "O199": [-2.99, 1.83, 0.42], "O171": [-0.46, -2.39, -2.66], "O183": [1.18, 0.14, -3.44], "O153": [1.69, 2.74, 1.82], "O53": [-0.88, 1.98, 3.17], "O176": [3.24, 1.6, -1.31], "O161": [1.56, 0.51, 3.6], "O132": [-2.24, 2.89, -1.77], "O172": [3.4, -0.63, -2.54]}}, "change of HSE06's formation energy in a cell of twice the area, eV": 0.0, "higher_forms_without_the_electronic_search": {"r²SCAN": [{"eV_higher": 0.65, "net_spin_moment_mu_B": 0, "new_bonds_angstrom": {"Hf123–O133": 2.23}, "broken_bonds_angstrom": {"Hf99–O133": 3.36, "Hf123–O189": 3.14}}]}}, {"charge": "−1", "formation_energy_eV": {"HSE06": 10.23, "HISS": 11.17, "r²SCAN": 9.8}, "in_HSE06": {"net_spin_moment_mu_B": 1, "atoms": [{"atom": "Hf100", "bonds_angstrom": {"O133": 2.08, "O199": 2.119, "O148": 2.185, "O132": 2.201, "O143": 2.228, "O84": 2.267}, "iao_charge": 1.05, "iao_charge_in_the_clean_stack": 1.51}, {"atom": "Hf122", "bonds_angstrom": {"O63": 2.11, "O209": 2.123, "O53": 2.136, "O161": 2.138, "O153": 2.181, "O84": 2.267}, "iao_charge": 1.23, "iao_charge_in_the_clean_stack": 1.52}, {"atom": "Hf99", "bonds_angstrom": {"O133": 2.089, "O176": 2.108, "O203": 2.116, "O63": 2.144, "O183": 2.21, "O172": 2.221}, "iao_charge": 1.38, "iao_charge_in_the_clean_stack": 1.59}, {"atom": "La13", "bonds_angstrom": {"O204": 2.286, "O37": 2.375, "O69": 2.448, "O76": 2.471, "O38": 2.525, "O44": 2.727}, "iao_charge": 1.07, "iao_charge_in_the_clean_stack": 1.11}, {"atom": "O41", "bonds_angstrom": {"La25": 2.365, "La6": 2.503, "La31": 2.513, "La27": 2.682}, "bond_angles_degrees": [86.7, 98.0, 101.6, 106.8, 111.5, 147.2], "iao_charge": -0.77, "iao_charge_in_the_clean_stack": -0.76}, {"atom": "La14", "bonds_angstrom": {"O181": 2.282, "O57": 2.354, "O79": 2.37, "O76": 2.414, "O197": 2.457}, "iao_charge": 1.09, "iao_charge_in_the_clean_stack": 1.14}, {"atom": "O47", "bonds_angstrom": {"La2": 2.303, "La21": 2.352, "La4": 2.651, "La26": 2.727}, "bond_angles_degrees": [90.8, 93.2, 94.1, 99.0, 119.6, 144.0], "iao_charge": -0.75, "iao_charge_in_the_clean_stack": -0.78}, {"atom": "La18", "bonds_angstrom": {"O51": 2.334, "O44": 2.371, "O181": 2.401, "O66": 2.425, "O56": 2.609, "O38": 2.989}, "iao_charge": 1.11, "iao_charge_in_the_clean_stack": 1.14}], "distances_across_the_defect_angstrom": {"Hf100–Hf122": 3.22, "Hf100–Hf99": 3.33, "Hf122–Hf99": 3.49}, "new_bonds_angstrom": {"La26–O47": 2.73, "La27–O41": 2.68}, "broken_bonds_angstrom": {"La13–O41": 3.93, "La14–O47": 4.1, "La18–O37": 3.42}, "largest_move_of_a_host_atom_angstrom": {"within 5 Å": 0.19, "beyond": 0.91}, "hirshfeld_spins": {"Hf100": 0.4, "Hf101": 0.16, "Hf99": 0.08, "Hf122": 0.07}, "hyperfine_couplings_MHz": [{"atom": "Hf99", "isotope": "Hf-177", "isotropic": 30.3, "principal_values": [24.8, 27.9, 38.1]}, {"atom": "Hf122", "isotope": "Hf-177", "isotropic": 16.0, "principal_values": [8.9, 15.2, 23.8]}, {"atom": "Hf100", "isotope": "Hf-177", "isotropic": 1.9, "principal_values": [-16.7, 5.6, 16.8]}, {"atom": "Hf101", "isotope": "Hf-177", "isotropic": 2.6, "principal_values": [-3.1, -0.5, 11.3]}], "localised_orbitals": [{"eV": 2.53, "spin": "up", "filling": 1.0, "share_on_the_near_atoms": 0.89, "largest_shares": {"Hf100": 0.24, "Hf122": 0.19, "Hf99": 0.11, "Hf112": 0.05}}, {"eV": 2.8, "spin": "down", "filling": 1.0, "share_on_the_near_atoms": 0.89, "largest_shares": {"Hf100": 0.22, "Hf122": 0.22, "Hf99": 0.12, "Hf112": 0.06}}, {"eV": 3.54, "spin": "up", "filling": 1.0, "share_on_the_near_atoms": 0.86, "largest_shares": {"Hf100": 0.33, "Hf101": 0.11, "Hf122": 0.08, "Hf99": 0.07}}, {"eV": 4.92, "spin": "down", "filling": 0.0, "share_on_the_near_atoms": 0.48, "largest_shares": {"Hf100": 0.13, "Hf122": 0.07, "Hf99": 0.06, "Hf101": 0.05}}], "included_correction_for_periodic_images_eV": 0.03, "near_atoms_angstrom": {"Hf100": [-1.47, 1.1, -0.76], "Hf122": [0.44, 0.98, 1.84], "Hf99": [1.68, 0.16, -1.32], "O63": [2.18, 0.56, 0.73], "O133": [0.29, 1.67, -1.7], "O203": [1.73, -1.91, -0.86], "O143": [-2.68, -0.61, 0.0], "O84": [-0.6, 2.62, 0.67], "O209": [-0.6, -0.66, 2.69], "Hf112": [-1.66, -1.8, 1.45], "O139": [-1.0, -2.71, -0.24], "Hf101": [-2.22, -1.79, -1.71], "O148": [-2.21, 0.08, -2.54], "O199": [-3.04, 1.85, 0.44], "O171": [-0.48, -2.36, -2.68], "O183": [1.11, 0.12, -3.45], "O153": [1.68, 2.77, 1.84], "O176": [3.22, 1.6, -1.31], "O53": [-0.89, 2.02, 3.14], "O161": [1.54, 0.55, 3.62], "O132": [-2.28, 2.89, -1.74], "O172": [3.34, -0.61, -2.57], "O197": [1.44, 1.87, 6.7], "La27": [5.4, 3.14, 3.63], "O57": [-0.28, 4.16, 6.19], "La6": [-2.68, 4.3, 5.96], "La31": [3.92, 2.55, 6.82], "O66": [-0.02, -3.25, 7.76], "La14": [-0.15, 2.97, 8.22], "O79": [-0.82, 0.75, 8.69], "O41": [-5.16, 4.02, 6.12], "O76": [-2.52, 3.42, 8.22], "La25": [5.12, -4.74, 6.39], "O44": [-2.77, -4.39, 8.22], "O181": [0.66, 4.96, 8.99], "La26": [-0.64, 0.18, -10.46], "La18": [-0.92, -4.38, 9.71], "La2": [-0.06, -0.54, 10.68], "O51": [-1.61, -2.25, 10.36], "La13": [-3.93, 4.71, 9.79], "La4": [-2.82, 1.63, 11.61], "O47": [-0.21, 1.35, 11.98], "O37": [-2.27, 3.89, 11.28], "O204": [5.05, -5.22, 9.76], "O69": [-4.95, 2.77, 10.89], "O38": [-3.59, -4.12, 11.03], "La21": [1.03, 3.12, -11.94], "O56": [-0.74, -4.61, 12.3]}}, "change of HSE06's formation energy in a cell of twice the area, eV": 0.02}, {"charge": "−2", "formation_energy_eV": {"HSE06": 14.43, "HISS": 16.08, "r²SCAN": 13.42}, "in_HSE06": {"net_spin_moment_mu_B": 0, "atoms": [{"atom": "Hf100", "bonds_angstrom": {"O199": 2.088, "O133": 2.108, "O84": 2.216, "O143": 2.219, "O132": 2.233, "O148": 2.241}, "iao_charge": 1.05, "iao_charge_in_the_clean_stack": 1.51}, {"atom": "Hf122", "bonds_angstrom": {"O209": 2.086, "O63": 2.124, "O53": 2.156, "O161": 2.186, "O153": 2.195, "O84": 2.25}, "iao_charge": 1.15, "iao_charge_in_the_clean_stack": 1.52}, {"atom": "Hf99", "bonds_angstrom": {"O133": 2.072, "O176": 2.094, "O203": 2.12, "O63": 2.122, "O172": 2.203, "O183": 2.231}, "iao_charge": 1.4, "iao_charge_in_the_clean_stack": 1.59}, {"atom": "La9", "bonds_angstrom": {"O207": 2.269, "O53": 2.386, "O48": 2.445, "O209": 2.457, "O168": 2.457, "O188": 2.528}, "iao_charge": 1.04, "iao_charge_in_the_clean_stack": 1.11}, {"atom": "O52", "bonds_angstrom": {"La34": 2.343, "La36": 2.376, "La23": 2.474, "La33": 2.547}, "bond_angles_degrees": [93.1, 97.7, 99.0, 100.9, 121.8, 134.6], "iao_charge": -0.71, "iao_charge_in_the_clean_stack": -0.74}, {"atom": "La13", "bonds_angstrom": {"O204": 2.282, "O37": 2.393, "O69": 2.465, "O38": 2.482, "O76": 2.495, "O44": 2.68}, "iao_charge": 1.07, "iao_charge_in_the_clean_stack": 1.11}, {"atom": "O41", "bonds_angstrom": {"La25": 2.352, "La6": 2.479, "La31": 2.495, "La27": 2.705}, "bond_angles_degrees": [87.2, 96.0, 106.2, 106.5, 109.2, 143.9], "iao_charge": -0.77, "iao_charge_in_the_clean_stack": -0.76}, {"atom": "La14", "bonds_angstrom": {"O181": 2.268, "O57": 2.346, "O79": 2.362, "O76": 2.4, "O197": 2.465}, "iao_charge": 1.06, "iao_charge_in_the_clean_stack": 1.14}], "distances_across_the_defect_angstrom": {"Hf100–Hf122": 3.17, "Hf100–Hf99": 3.39, "Hf122–Hf99": 3.5}, "new_bonds_angstrom": {"La23–O52": 2.47, "La26–O47": 2.74, "La27–O41": 2.7}, "broken_bonds_angstrom": {"La9–O52": 3.62, "La13–O41": 3.91, "La14–O47": 4.08}, "largest_move_of_a_host_atom_angstrom": {"within 5 Å": 0.53, "beyond": 0.92}, "localised_orbitals": [{"eV": 2.11, "spin": "both", "filling": 1.0, "share_on_the_near_atoms": 0.89, "largest_shares": {"Hf100": 0.22, "Hf122": 0.2, "Hf112": 0.19, "Hf99": 0.06}}, {"eV": 3.54, "spin": "both", "filling": 1.0, "share_on_the_near_atoms": 0.75, "largest_shares": {"Hf100": 0.18, "Hf112": 0.1, "Hf122": 0.09, "Hf99": 0.07}}], "included_correction_for_periodic_images_eV": 0.13, "near_atoms_angstrom": {"Hf100": [-1.51, 1.1, -0.68], "Hf122": [0.41, 0.99, 1.84], "Hf99": [1.69, 0.16, -1.31], "O63": [2.17, 0.56, 0.72], "O133": [0.27, 1.62, -1.68], "Hf112": [-1.52, -1.49, 1.34], "O203": [1.72, -1.91, -0.84], "O84": [-0.57, 2.61, 0.64], "O143": [-2.81, -0.62, -0.13], "O209": [-0.42, -0.68, 2.78], "O139": [-1.09, -2.75, -0.23], "O148": [-2.16, 0.04, -2.55], "Hf101": [-2.27, -1.85, -1.73], "O171": [-0.48, -2.37, -2.67], "O183": [1.09, 0.12, -3.46], "O199": [-3.11, 1.93, 0.36], "O153": [1.69, 2.77, 1.82], "O176": [3.2, 1.6, -1.31], "O53": [-0.83, 2.11, 3.2], "O161": [1.6, 0.63, 3.64], "O132": [-2.27, 2.88, -1.79], "O48": [-3.2, -1.02, 2.48], "O172": [3.31, -0.61, -2.58], "La9": [-2.14, 0.38, 4.18], "O188": [-3.68, 1.84, 2.81], "O168": [-0.72, -1.03, 5.61], "O207": [-2.69, 1.92, 5.75], "O197": [1.48, 1.87, 6.73], "La27": [5.41, 3.15, 3.6], "La36": [-2.06, -2.95, 6.46], "O57": [-0.3, 4.1, 6.19], "La6": [-2.69, 4.19, 5.92], "O52": [-3.47, -1.18, 7.17], "La33": [5.14, -0.93, 6.31], "La31": [3.97, 2.55, 6.84], "La34": [-3.12, 1.02, 7.9], "La14": [-0.13, 2.97, 8.24], "O79": [-0.79, 0.74, 8.7], "O41": [-5.15, 4.03, 6.12], "O76": [-2.49, 3.39, 8.2], "La25": [5.06, -4.76, 6.31], "O44": [-2.76, -4.39, 8.28], "O181": [0.67, 4.93, 9.03], "La23": [-4.01, -2.29, 9.31], "La13": [-3.91, 4.7, 9.77], "O37": [-2.23, 3.89, 11.27], "O204": [5.07, -5.22, 9.81], "O69": [-4.95, 2.79, 10.93], "O38": [-3.52, -4.24, 11.11]}}, "change of HSE06's formation energy in a cell of twice the area, eV": 0.02, "higher_forms_without_the_electronic_search": {"HSE06": [{"eV_higher": 0.17, "net_spin_moment_mu_B": 0, "broken_bonds_angstrom": {"Hf100–O143": 3.14, "Hf123–O189": 3.16}}], "r²SCAN": [{"eV_higher": 0.05, "net_spin_moment_mu_B": 0, "broken_bonds_angstrom": {"Hf100–O143": 3.11, "Hf123–O189": 3.16}}]}}], "to_add_to_HSE06's_formation_energies_eV": {"with O from amorphous HfO₂ that is in equilibrium with the element Hf": -5.2}, "agreement_of_the_functionals": {"formation_energies_of_one_sign": "4 of 5"}, "run_times": ["r²SCAN relaxation in our DFT code, 11 runs (209 to 210 atoms): 86 to 1,055 s each on 16 vCPUs (AMD EPYC, Intel Xeon, Intel Xeon 6975P-C).", "search of the defect's forms with the learned potential PET-MAD, 2 runs (209 atoms): 108 to 173 s each on 16 vCPUs (Intel Xeon).", "r²SCAN single point with a search for lower states in our DFT code, 6 runs (209 to 210 atoms): 394 to 1,194 s each on 16 vCPUs (AMD EPYC, Intel Xeon).", "r²SCAN rough single points on the proposed forms in our DFT code (209 atoms): 56 s on 16 vCPUs (AMD EPYC).", "relaxations with a learned potential, and not DFT, 10 runs (209 atoms): 6 to 16 s each on one shared H100.", "HSE06 relaxation in our DFT code, 2 runs (210 to 420 atoms): 26 to 34 s each on one H200.", "HSE06 single point with a search for lower states in our DFT code (210 atoms): 53 s on one H200.", "HSE06 relaxation in our DFT code, 4 runs (209 atoms): 718 to 2,720 s each on 16 vCPUs (AMD EPYC, Intel Xeon, Intel Xeon 6975P-C).", "HSE06 relaxation in our DFT code, 2 runs (209 atoms): 719 to 1,794 s each on 32 vCPUs (AMD EPYC).", "HSE06 single point with a search for lower states in our DFT code, 12 runs (209 atoms): 1,059 to 6,252 s each on 32 vCPUs (AMD EPYC, Intel Xeon).", "HISS single point with a search for lower states in our DFT code, 5 runs (209 atoms): 1,335 to 3,452 s each on 32 vCPUs (AMD EPYC, Intel Xeon).", "HISS single point with a search for lower states in our DFT code (210 atoms): 81 s on one H200.", "TASK single point with a search for lower states in our DFT code, 6 runs (209 to 210 atoms): 364 to 2,125 s each on 16 vCPUs (AMD EPYC, Intel Xeon).", "HSE06 relaxation in our DFT code, 5 runs (419 atoms): 62 to 140 s each on one H100."]}